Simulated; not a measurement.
{"formula": "TbPtIn", "space_group": "P-62m", "property": "orbital make-up of the electronic states", "method": {"name": "r²SCAN, with Löwdin's projections of the states", "program": "our DFT code", "known_error": "In our tests on 61 crystals, our DFT code and VASP agreed within 0.05 eV on a centre and 1 point on a share nine times in ten, but another choice of orbitals often changes a share by 10 to 60% of itself, and typically moves a centre by 0.1 eV, or by 0.3 for an early metal's d and 0.7 for a metal's p."}, "notes": ["Our DFT code projects the states on free atoms' orbitals, made orthogonal by Löwdin's method, and our own script averages over energy, so counts and shares are approximate.", "A shell's centre is the mean energy of the middle 80% of its filled states, over all its element's atoms, and its marks are the means around their 10% and 90% points. Its count includes its share of the bonds, so a formally empty shell has one too.", "Energies are from the Fermi level, and states are counted down to −12 eV, or −17 for Tb 5d, In 5s and In 5p. A shell may have gaps between its marks, so its centre is a mean and needn't be a level. Weight in a distant band can pull a mark far out, and the centre too.", "Densities of states are of both spins, and are converged to about 5%, except beside narrow peaks and in dips. Those at the Fermi level are averaged over about 0.1 eV, so beside a steep edge they take in its tail.", "The rest of the states lies in shells that aren't named, such as most elements' outer s, or in no orbital, as between the atoms. Most metals' empty p shells aren't projected on, so their neighbours' counts and shares take in part of that weight.", "The d shell of Tb is wide enough to take in part of the neighbours' states, so its weight in the filled states and at the Fermi level can be too high.", "These states are calculated without spin–orbit coupling, which would split In 5p and Pt 5d.", "The remaining notes are on the crystal's structure and ground state.", "Tb is calculated as trivalent, with its 4f electrons held in the core, so their moment and levels are left out. Its PAW file is pslibrary's, regenerated with an added f projector that was set by agreement with VASP.", "The ground state's values with spin–orbit coupling are our DFT code's without it, plus the changes that VASP finds in r²SCAN, since our DFT code can't add it with our PAW files that hold 4f electrons in the core."], "caution": "The crystal's structure or ground state is in some doubt; see the notes after the results.", "values": {"filled_shells": {"Tb 5d": {"electrons_per_atom": 2.1, "centre_eV": -2.6, "lower_mark_eV": -5.7, "upper_mark_eV": -0.2}, "Pt 5d": {"electrons_per_atom": 9.0, "centre_eV": -3.39, "lower_mark_eV": -4.4, "upper_mark_eV": -2.3}, "In 5s": {"electrons_per_atom": 1.1, "centre_eV": -5.95, "lower_mark_eV": -8.1, "upper_mark_eV": -1.8}, "In 5p": {"electrons_per_atom": 2.2, "centre_eV": -2.74, "lower_mark_eV": -5.9, "upper_mark_eV": -0.3}}, "states_at_the_fermi_level_per_eV_per_atom": 0.81, "mean_states_per_eV_per_atom_in_ranges_from_the_fermi_level": {"−1.5 to 0 eV": 0.5, "−0.3 to 0 eV": 0.68, "0 to 0.3 eV": 0.54, "0 to 1.5 eV": 0.35}, "shares_at_the_fermi_level_percent": {"Tb 5d": 43, "In 5p": 36, "Pt 5d": 10, "In 5s": 1, "the rest": 10}, "states_at_the_fermi_level_per_eV_per_atom_of_its_element": {"Tb 5d": 1.04, "Pt 5d": 0.25, "In 5s": 0.03, "In 5p": 0.87}}, "structure": {"cell": {"a": 7.642, "c": 3.861}, "sites": [["Tb", "3f", 0.4068, 0, 0], ["Pt", "1a", 0, 0, 0], ["Pt", "2d", "1/3", "2/3", 0.5], ["In", "3g", 0.7404, 0, 0.5]], "relaxed_in": "r²SCAN", "starting_structure": "a calculated one from the Materials Project"}, "ground_state": {"method": "r²SCAN", "program": "our DFT code", "energy_above_hull_meV_per_atom": 0, "magnetic_order_without_4f_moments": "none"}, "notes_on_the_results": {"notes": ["Within 1.5 eV of the Fermi level the density of states, per eV and atom and averaged over about 0.1 eV, is highest (0.82) at −0.05 eV. It stays above half of that from −0.78 to +0.28 eV. Within 1.5 eV of the Fermi level it is lowest (0.22) at +0.95 eV.", "The remaining notes are on the crystal's structure and ground state.", "Learned potentials relaxed some other structures of this formula and put them higher, and DFT didn't calculate them, so one may still be lower."]}, "run_times": {"this_property": ["Our DFT code, r²SCAN single point with density of states (9 atoms, 324 k-points, 1,700-point k-mesh for the density of states): 31 s on 16 vCPUs (AMD EPYC)."]}}